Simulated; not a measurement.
{"material": "Ti₂Pd on c-BN(110)", "family": "contacts to nitride semiconductors", "design": {"semiconductor": "c-BN", "face": "(110)", "contact": "Ti2Pd"}, "name": "Ti₂Pd on c-BN(110)", "semiconductor": "c-BN", "semiconductor_face": "(110)", "contact": "Ti2Pd", "contact_structure": "relaxed from COD 1522585", "contact_space_group": "I4/mmm", "spin": "none, so any magnetic order is left out", "terminating_element": null, "segregated_element": null, "method": "Periodic cells of alternating semiconductor and contact, each with two interfaces and its own orientation of the contact, which takes the strain. The learned potential PET-MAD chose each cell's endings and arrangement. Our DFT code then relaxed all but the semiconductor's middle in r²SCAN (PAW, 480 eV). A barrier joins r²SCAN's Fermi level to the bulk's HSE06 band edges through the electrostatic potential in that middle, with spin–orbit coupling in the valence edge. It and the interface energy are means of the cell's two interfaces. The interface energy is against the bulk semiconductor and the strained contact, whose strain energy is the learned potential's, at the chemical potentials given, which are in the middle of any range that is left free, and against the pure element for any added atoms. That with no reservoir has each cell at the potentials that favour it least, of those that the two crystals allow. A relaxation has settled once its forces are under 0.12 eV/Å and the next step promises under 0.03 eV, or once they are under 0.35 eV/Å and two steps have gained under 0.03 eV.", "check_against_measurements": {"summary": "This method failed its comparison with measurements on such contacts. Against published electron barriers of 13 contacts on GaN and AlN, it was 1.16 eV off (root mean square), though studies of n-type and p-type layers differ by more than that among themselves. Within one study, the difference between two contacts was 1.00 eV off, which is worse than the 0.42 eV of predicting none. AlGaN₂, BN, most compounds and interface energies are unchecked. That comparison came before the search was made to favour stoichiometric faces, and a rerun of most of its cases was still worse than predicting none. The calculated gaps of GaN and AlN are 3.15 and 5.61 eV, against a measured 3.43 (Liu et al., MRS Proceedings) and 6.02 (Physical Review B 82, 075208, 2010). So these values are this method's, and aren't known to be a real contact's.", "properties": {}}, "notes": ["every interface is clean and at 0 K; the search lets the outer 3 to 4 Å of each crystal mix, which for a reactive metal can take up most or all of the contact, as that may be only 11 Å thick", "the search is short and can miss the lowest arrangement, and the barriers have no image lowering or band bending", "the k-mesh is shifted to leave out the zone's centre, so states at a band's very edge aren't sampled; a negative barrier means that the Fermi level lies in the band, and its size is rough", "VASP supplied the band edges' small steps from the k-mesh to the true extrema, and the spin–orbit shift", "in choosing the cells, any more or less N than a stoichiometric face has was priced at whichever end of the semiconductor's range of chemical potentials favours it least"], "electron_barrier_eV": 3.2, "hole_barrier_eV": 2.59, "hse06_band_gap_eV": 5.78, "interface_energy_J_per_m2": 2.4, "interface_energy_with_no_reservoir_J_per_m2": 2.6, "values_are": "means over the cells", "cells_without_a_result": 0, "barrier_standard_error_eV": 0.16, "barrier_standard_error_is": "from the 0.27 eV by which such a contact's cells usually scatter", "chemical_potentials_against_the_elements_eV": {"B": -1.32, "N": -1.32, "Ti": -0.35, "Pd": -0.7}, "cells": [{"contact_face": "(001)", "contact_strains_percent": [0.9, -4.9], "area_angstrom2": 55.4, "formula": "B96N96Pd18Ti36", "electron_barrier_eV": 3.13, "hole_barrier_eV": 2.65, "interface_energy_J_per_m2": 2.5, "k_mesh": [6, 2, 1], "largest_force_eV_per_angstrom": 0.188, "relaxation_settled": true, "thickest_mixed_layer_angstrom": 0.0, "contact_atoms": 54, "contact_atoms_over_3.6_angstrom_from_the_semiconductors": 38, "structure_from_the_learned_potential": {"lattice_angstrom": [[2.555, 3.613, 0.0], [-10.22, 7.227, 0.0], [-2.996, 3.003, 36.474]], "species": ["Pd", "Pd", "Pd", "Pd", "Pd", "Pd", "Ti", "Ti", "Ti", "Ti", "Ti", "Ti", "N", "N", "N", "B", "N", "B", "B", "N", "N", "B", "B", "B", "B", "B", "N", "B", "N", "N", "B", "N", "B", "B", "N", "N", "N", "N", "N", "B", "B", "B", "N", "N", "N", "B", "B", "B", "B", "N", "B", "B", "N", "B", "N", "B", "B", "N", "N", "N", "B", "N", "B", "N", "B", "N", "B", "B", "B", "N", "N", "N", "N", "N", "N", "N", "N", "N", "B", "B", "B", "B", "B", "B", "N", "N", "N", "N", "N", "N", "B", "B", "B", "B", "B", "B", "N", "N", "N", "N", "N", "N", "B", "B", "B", "B", "B", "B", "N", "N", "N", "N", "N", "N", "B", "B", "B", "B", "B", "B", "N", "N", "N", "N", "N", "N", "B", "B", "B", "B", "B", "B", "N", "N", "N", "N", "N", "N", "B", "B", "B", "B", "B", "B", "B", "N", "B", "N", "N", "B", "B", "N", "B", "B", "N", "N", "N", "N", "N", "B", "N", "B", "N", "B", "N", "B", "B", "B", "B", "B", "B", "N", "B", "N", "N", "B", "B", "N", "N", "N", "N", "B", "N", "B", "N", "N", "B", "N", "B", "B", "N", "B", "B", "B", "B", "N", "N", "B", "B", "B", "N", "N", "N", "N", "Ti", "Ti", "Ti", "Ti", "Ti", "Ti", "Pd", "Pd", "Pd", "Pd", "Pd", "Pd", "Ti", "Ti", "Ti", "Ti", "Ti", "Ti", "Ti", "Ti", "Ti", "Ti", "Ti", "Ti", "Pd", "Pd", "Pd", "Pd", "Pd", "Pd", "Ti", "Ti", "Ti", "Ti", "Ti", "Ti", "Ti", "Ti", "Ti", "Ti", "Ti", "Ti"], "cartesian_positions_angstrom": [[1.366, 3.385, -13.224], [-1.491, 2.875, -13.083], [-8.455, 7.478, -13.116], [-5.301, 8.275, -12.965], [-4.83, 5.279, -12.846], [-1.8, 6.011, -12.843], [-7.43, 9.353, -11.463], [0.079, 1.558, -11.43], [-6.665, 6.55, -11.278], [-0.016, 4.562, -11.265], [-2.811, 4.12, -11.203], [-3.644, 7.098, -11.19], [-2.606, 2.647, -9.644], [0.01, 2.743, -9.642], [-5.124, 6.327, -9.564], [-1.268, 1.862, -9.545], [-7.597, 9.954, -9.56], [1.335, 1.916, -9.542], [-1.344, 5.41, -9.545], [-2.61, 6.266, -9.547], [-7.624, 6.277, -9.5], [-3.878, 5.461, -9.472], [-6.343, 9.082, -9.456], [-6.372, 5.411, -9.45], [0.01, 3.619, -8.329], [0.038, 0.035, -8.315], [-8.913, 8.143, -8.315], [-2.569, 3.568, -8.304], [-1.259, 0.901, -8.305], [-3.858, 4.451, -8.301], [-7.646, 7.239, -8.286], [-1.298, 4.471, -8.299], [-5.119, 7.211, -8.279], [-2.57, 7.179, -8.266], [-6.37, 8.11, -8.27], [-3.824, 8.073, -8.255], [0.01, 2.708, -7.046], [-2.562, 2.673, -7.035], [-7.653, 9.951, -7.032], [1.294, 1.816, -7.02], [-1.265, 1.796, -7.016], [-1.288, 5.388, -7.017], [-5.11, 6.3, -7.012], [-7.657, 6.32, -7.012], [-2.562, 6.288, -7.009], [-6.381, 9.041, -6.994], [-3.839, 5.392, -7.0], [-6.387, 5.406, -6.986], [-0.001, 3.611, -5.749], [-1.278, 0.895, -5.752], [-2.566, 3.599, -5.747], [0.007, 0.009, -5.745], [-8.934, 8.134, -5.751], [-7.66, 7.23, -5.734], [-1.288, 4.501, -5.754], [-5.116, 7.221, -5.732], [-2.565, 7.209, -5.73], [-6.387, 8.134, -5.74], [-3.846, 4.498, -5.745], [-3.838, 8.118, -5.733], [-1.284, 1.805, -4.472], [-0.005, 2.711, -4.475], [1.276, 1.81, -4.466], [-2.564, 2.71, -4.473], [-1.284, 5.413, -4.468], [-7.671, 9.946, -4.473], [-6.397, 9.037, -4.46], [-3.837, 5.411, -4.463], [-6.392, 5.418, -4.46], [-7.672, 6.324, -4.466], [-5.113, 6.321, -4.465], [-2.565, 6.318, -4.463], [-6.387, 8.13, -3.194], [-3.832, 4.517, -3.194], [-6.387, 4.517, -3.194], [-1.278, 4.517, -3.194], [-8.942, 8.13, -3.194], [-1.278, 0.903, -3.194], [-7.665, 7.227, -3.194], [-5.11, 3.613, -3.194], [-5.11, 7.227, -3.194], [-2.555, 3.613, -3.194], [-10.22, 7.227, -3.194], [0.0, 3.613, -3.194], [-7.665, 6.323, -1.916], [-2.555, 6.323, -1.916], [-5.11, 6.323, -1.916], [-2.555, 2.71, -1.916], [-7.665, 9.936, -1.916], [0.0, 2.71, -1.916], [-6.387, 9.033, -1.916], [-3.832, 5.42, -1.916], [-6.387, 5.42, -1.916], [-1.278, 5.42, -1.916], [1.278, 1.807, -1.916], [-1.278, 1.807, -1.916], [-6.387, 8.13, -0.639], [-3.832, 4.517, -0.639], [-6.387, 4.517, -0.639], [-1.278, 4.517, -0.639], [-8.942, 8.13, -0.639], [-1.278, 0.903, -0.639], [-7.665, 7.227, -0.639], [-5.11, 3.613, -0.639], [-5.11, 7.227, -0.639], [-2.555, 3.613, -0.639], [0.0, 0.0, -0.639], [0.0, 3.613, -0.639], [-7.665, 6.323, 0.639], [-2.555, 6.323, 0.639], [-5.11, 6.323, 0.639], [-2.555, 2.71, 0.639], [-7.665, 9.936, 0.639], [0.0, 2.71, 0.639], [-6.387, 9.033, 0.639], [-3.832, 5.42, 0.639], [-6.387, 5.42, 0.639], [-1.278, 5.42, 0.639], [-8.942, 9.033, 0.639], [-1.278, 1.807, 0.639], [-6.387, 8.13, 1.916], [-3.832, 4.517, 1.916], [-6.387, 4.517, 1.916], [-1.278, 4.517, 1.916], [-8.942, 8.13, 1.916], [-1.278, 0.903, 1.916], [-7.665, 7.227, 1.916], [-5.11, 3.613, 1.916], [-5.11, 7.227, 1.916], [-2.555, 3.613, 1.916], [-10.22, 7.227, 1.916], [0.0, 3.613, 1.916], [-7.665, 6.323, 3.194], [-2.555, 6.323, 3.194], [-5.11, 6.323, 3.194], [-2.555, 2.71, 3.194], [-7.665, 9.936, 3.194], [0.0, 2.71, 3.194], [-6.387, 9.033, 3.194], [-3.832, 5.42, 3.194], [-6.387, 5.42, 3.194], [-1.278, 5.42, 3.194], [1.278, 1.807, 3.194], [-1.278, 1.807, 3.194], [-2.561, 3.609, 4.459], [-1.287, 0.901, 4.463], [-0.007, -0.004, 4.465], [-1.283, 4.514, 4.468], [-3.841, 4.517, 4.469], [-5.119, 3.616, 4.454], [-0.004, 3.608, 4.46], [-6.391, 4.524, 4.472], [-5.11, 7.23, 4.463], [-7.668, 7.227, 4.467], [-8.95, 8.127, 4.468], [-6.389, 8.132, 4.475], [-2.559, 2.699, 5.737], [-2.557, 6.327, 5.734], [-7.673, 9.924, 5.743], [-1.283, 1.793, 5.727], [-0.011, 2.696, 5.744], [-1.283, 5.418, 5.73], [-7.666, 6.328, 5.751], [-3.838, 5.432, 5.73], [-5.114, 6.335, 5.75], [1.272, 1.796, 5.74], [-6.389, 5.432, 5.742], [-6.388, 9.04, 5.744], [-2.558, 3.611, 6.987], [-5.11, 3.625, 6.993], [-0.011, 3.598, 6.998], [1.271, 4.488, 7.006], [-0.008, -0.03, 7.007], [-1.282, 4.507, 7.014], [-3.832, 4.523, 7.005], [-7.658, 7.23, 7.018], [-5.098, 7.25, 7.014], [-6.378, 4.538, 7.028], [-8.956, 8.108, 7.034], [-6.381, 8.144, 7.044], [-2.548, 2.67, 8.257], [-1.294, 1.774, 8.263], [-2.547, 6.315, 8.277], [-1.289, 5.421, 8.283], [-0.028, 2.662, 8.298], [-7.693, 9.904, 8.298], [-3.823, 5.438, 8.287], [-7.657, 6.337, 8.308], [1.256, 1.774, 8.302], [-6.362, 5.462, 8.314], [-5.09, 6.349, 8.306], [-6.386, 9.053, 8.33], [-2.534, 3.614, 9.453], [-5.074, 3.676, 9.464], [-0.045, 3.665, 9.482], [-3.794, 4.473, 9.496], [1.22, 4.486, 9.544], [2.482, 3.62, 9.546], [-7.669, 7.301, 9.548], [-5.066, 7.343, 9.541], [-6.332, 4.54, 9.562], [-1.291, 4.536, 9.566], [-6.386, 8.178, 9.643], [-9.005, 8.09, 9.653], [0.169, 5.289, 11.188], [1.015, 2.323, 11.214], [-8.962, 6.386, 11.268], [-2.863, 4.726, 11.282], [-6.322, 6.999, 11.432], [-3.63, 7.553, 11.465], [-0.536, 0.594, 12.866], [-1.028, 3.464, 12.844], [-1.508, 6.453, 12.944], [-7.877, 8.312, 13.111], [-4.632, 5.652, 13.108], [-5.009, 8.819, 13.241], [-6.682, 10.139, 14.751], [-6.219, 6.999, 14.801], [0.206, 5.25, 14.63], [0.584, 2.326, 14.688], [-3.22, 7.513, 14.781], [-2.743, 4.572, 14.672], [1.827, 4.115, 16.541], [-7.953, 8.31, 16.495], [-1.465, 6.362, 16.556], [-1.107, 3.438, 16.555], [-4.938, 8.825, 16.507], [-4.461, 5.735, 16.544], [0.177, 5.188, 18.384], [0.62, 2.236, 18.254], [-3.241, 7.609, 18.212], [-2.811, 4.58, 18.355], [-6.638, 10.093, 18.118], [-6.224, 7.046, 18.113], [1.964, 3.968, 19.977], [-7.871, 8.245, 19.925], [-1.576, 6.411, 19.963], [-1.076, 3.339, 19.983], [-4.967, 8.902, 19.888], [-4.579, 5.879, 19.922], [0.166, 5.117, 21.712], [0.687, 2.168, 21.81], [-3.299, 7.714, 21.72], [-2.86, 4.593, 21.673], [-6.565, 10.05, 21.841], [-6.212, 7.118, 21.782]]}, "structure_relaxed_in_r2scan": {"lattice_angstrom": [[2.555, 3.613, 0.0], [-10.22, 7.227, 0.0], [-3.046, 2.938, 36.304]], "species": ["Pd", "Pd", "Pd", "Pd", "Pd", "Pd", "Ti", "Ti", "Ti", "Ti", "Ti", "Ti", "N", "N", "N", "B", "N", "B", "B", "N", "N", "B", "B", "B", "B", "B", "N", "B", "N", "N", "B", "N", "B", "B", "N", "N", "N", "N", "N", "B", "B", "B", "N", "N", "N", "B", "B", "B", "B", "N", "B", "B", "N", "B", "N", "B", "B", "N", "N", "N", "B", "N", "B", "N", "B", "N", "B", "B", "B", "N", "N", "N", "N", "N", "N", "N", "N", "N", "B", "B", "B", "B", "B", "B", "N", "N", "N", "N", "N", "N", "B", "B", "B", "B", "B", "B", "N", "N", "N", "N", "N", "N", "B", "B", "B", "B", "B", "B", "N", "N", "N", "N", "N", "N", "B", "B", "B", "B", "B", "B", "N", "N", "N", "N", "N", "N", "B", "B", "B", "B", "B", "B", "N", "N", "N", "N", "N", "N", "B", "B", "B", "B", "B", "B", "B", "N", "B", "N", "N", "B", "B", "N", "B", "B", "N", "N", "N", "N", "N", "B", "N", "B", "N", "B", "N", "B", "B", "B", "B", "B", "B", "N", "B", "N", "N", "B", "B", "N", "N", "N", "N", "B", "N", "B", "N", "N", "B", "N", "B", "B", "N", "B", "B", "B", "B", "N", "N", "B", "B", "B", "N", "N", "N", "N", "Ti", "Ti", "Ti", "Ti", "Ti", "Ti", "Pd", "Pd", "Pd", "Pd", "Pd", "Pd", "Ti", "Ti", "Ti", "Ti", "Ti", "Ti", "Ti", "Ti", "Ti", "Ti", "Ti", "Ti", "Pd", "Pd", "Pd", "Pd", "Pd", "Pd", "Ti", "Ti", "Ti", "Ti", "Ti", "Ti", "Ti", "Ti", "Ti", "Ti", "Ti", "Ti"], "cartesian_positions_angstrom": [[1.428, 3.445, -13.174], [-1.424, 2.917, -13.084], [-8.405, 7.512, -13.088], [-5.188, 8.314, -13.01], [-4.776, 5.369, -12.934], [-1.77, 6.027, -12.927], [-7.324, 9.38, -11.474], [0.131, 1.554, -11.379], [-6.58, 6.668, -11.231], [-0.034, 4.619, -11.237], [-2.829, 4.186, -11.211], [-3.51, 7.256, -11.17], [-2.61, 2.658, -9.659], [0.018, 2.757, -9.649], [-5.124, 6.349, -9.543], [-1.269, 1.906, -9.555], [-7.591, 9.987, -9.566], [1.366, 1.941, -9.556], [-1.356, 5.432, -9.542], [-2.629, 6.243, -9.567], [-7.625, 6.279, -9.512], [-3.927, 5.425, -9.52], [-6.337, 9.062, -9.491], [-6.372, 5.422, -9.473], [0.012, 3.634, -8.333], [0.042, 0.055, -8.336], [-8.91, 8.171, -8.328], [-2.583, 3.592, -8.31], [-1.265, 0.931, -8.324], [-3.873, 4.459, -8.3], [-7.651, 7.244, -8.312], [-1.302, 4.489, -8.304], [-5.121, 7.233, -8.29], [-2.586, 7.183, -8.283], [-6.38, 8.129, -8.279], [-3.828, 8.095, -8.268], [0.008, 2.726, -7.042], [-2.571, 2.697, -7.035], [-7.644, 9.97, -7.029], [1.301, 1.838, -7.041], [-1.273, 1.82, -7.036], [-1.294, 5.4, -7.019], [-5.118, 6.316, -7.006], [-7.663, 6.334, -7.009], [-2.572, 6.293, -7.01], [-6.38, 9.048, -7.011], [-3.855, 5.401, -7.012], [-6.393, 5.422, -7.001], [0.008, 3.625, -5.756], [-1.27, 0.919, -5.756], [-2.56, 3.608, -5.748], [0.011, 0.02, -5.753], [-8.934, 8.152, -5.756], [-7.662, 7.241, -5.745], [-1.281, 4.512, -5.746], [-5.11, 7.229, -5.737], [-2.562, 7.215, -5.736], [-6.383, 8.139, -5.737], [-3.84, 4.505, -5.744], [-3.831, 8.128, -5.736], [-1.272, 1.81, -4.471], [0.004, 2.717, -4.479], [1.282, 1.815, -4.473], [-2.554, 2.709, -4.474], [-1.275, 5.417, -4.466], [-7.66, 9.945, -4.474], [-6.384, 9.041, -4.465], [-3.836, 5.416, -4.465], [-6.39, 5.422, -4.463], [-7.662, 6.331, -4.469], [-5.111, 6.322, -4.466], [-2.556, 6.315, -4.466], [-6.387, 8.13, -3.194], [-3.832, 4.517, -3.194], [-6.387, 4.517, -3.194], [-1.278, 4.517, -3.194], [-8.942, 8.13, -3.194], [-1.278, 0.903, -3.194], [-7.665, 7.227, -3.194], [-5.11, 3.613, -3.194], [-5.11, 7.227, -3.194], [-2.555, 3.613, -3.194], [-10.22, 7.227, -3.194], [0.0, 3.613, -3.194], [-7.665, 6.323, -1.916], [-2.555, 6.323, -1.916], [-5.11, 6.323, -1.916], [-2.555, 2.71, -1.916], [-7.665, 9.936, -1.916], [0.0, 2.71, -1.916], [-6.387, 9.033, -1.916], [-3.832, 5.42, -1.916], [-6.387, 5.42, -1.916], [-1.278, 5.42, -1.916], [1.278, 1.807, -1.916], [-1.278, 1.807, -1.916], [-6.387, 8.13, -0.639], [-3.832, 4.517, -0.639], [-6.387, 4.517, -0.639], [-1.278, 4.517, -0.639], [-8.942, 8.13, -0.639], [-1.278, 0.903, -0.639], [-7.665, 7.227, -0.639], [-5.11, 3.613, -0.639], [-5.11, 7.227, -0.639], [-2.555, 3.613, -0.639], [0.0, 0.0, -0.639], [0.0, 3.613, -0.639], [-7.665, 6.323, 0.639], [-2.555, 6.323, 0.639], [-5.11, 6.323, 0.639], [-2.555, 2.71, 0.639], [-7.665, 9.936, 0.639], [0.0, 2.71, 0.639], [-6.387, 9.033, 0.639], [-3.832, 5.42, 0.639], [-6.387, 5.42, 0.639], [-1.278, 5.42, 0.639], [-8.942, 9.033, 0.639], [-1.278, 1.807, 0.639], [-6.387, 8.13, 1.916], [-3.832, 4.517, 1.916], [-6.387, 4.517, 1.916], [-1.278, 4.517, 1.916], [-8.942, 8.13, 1.916], [-1.278, 0.903, 1.916], [-7.665, 7.227, 1.916], [-5.11, 3.613, 1.916], [-5.11, 7.227, 1.916], [-2.555, 3.613, 1.916], [-10.22, 7.227, 1.916], [0.0, 3.613, 1.916], [-7.665, 6.323, 3.194], [-2.555, 6.323, 3.194], [-5.11, 6.323, 3.194], [-2.555, 2.71, 3.194], [-7.665, 9.936, 3.194], [0.0, 2.71, 3.194], [-6.387, 9.033, 3.194], [-3.832, 5.42, 3.194], [-6.387, 5.42, 3.194], [-1.278, 5.42, 3.194], [1.278, 1.807, 3.194], [-1.278, 1.807, 3.194], [-2.558, 3.615, 4.463], [-1.275, 0.896, 4.462], [0.002, -0.007, 4.469], [-1.277, 4.513, 4.464], [-3.834, 4.52, 4.466], [-5.11, 3.617, 4.468], [0.0, 3.61, 4.466], [-6.385, 4.524, 4.474], [-5.106, 7.231, 4.475], [-7.662, 7.226, 4.474], [-8.943, 8.126, 4.472], [-6.385, 8.131, 4.475], [-2.553, 2.703, 5.729], [-2.553, 6.326, 5.74], [-7.668, 9.926, 5.748], [-1.279, 1.794, 5.734], [-0.003, 2.698, 5.742], [-1.278, 5.418, 5.738], [-7.663, 6.326, 5.754], [-3.831, 5.426, 5.744], [-5.104, 6.335, 5.754], [1.274, 1.797, 5.749], [-6.38, 5.429, 5.759], [-6.385, 9.034, 5.756], [-2.558, 3.613, 6.994], [-5.103, 3.625, 7.012], [-0.011, 3.604, 7.009], [1.27, 4.497, 7.002], [-0.016, -0.019, 7.017], [-1.283, 4.51, 7.01], [-3.828, 4.524, 7.01], [-7.663, 7.227, 7.032], [-5.096, 7.248, 7.038], [-6.374, 4.538, 7.039], [-8.954, 8.111, 7.039], [-6.387, 8.138, 7.047], [-2.55, 2.683, 8.258], [-1.292, 1.793, 8.271], [-2.55, 6.32, 8.286], [-1.286, 5.424, 8.296], [-0.017, 2.677, 8.3], [-7.696, 9.906, 8.306], [-3.82, 5.434, 8.31], [-7.66, 6.34, 8.326], [1.25, 1.786, 8.307], [-6.35, 5.468, 8.338], [-5.081, 6.362, 8.331], [-6.386, 9.049, 8.333], [-2.536, 3.598, 9.466], [-5.061, 3.645, 9.495], [-0.038, 3.645, 9.527], [-3.792, 4.464, 9.502], [1.228, 4.516, 9.512], [2.45, 3.628, 9.546], [-7.673, 7.31, 9.554], [-5.035, 7.354, 9.561], [-6.322, 4.564, 9.581], [-1.286, 4.529, 9.555], [-6.386, 8.164, 9.655], [-9.004, 8.057, 9.662], [0.192, 5.284, 11.174], [0.902, 2.259, 11.251], [-9.023, 6.37, 11.219], [-2.81, 4.768, 11.248], [-6.285, 6.911, 11.366], [-3.54, 7.516, 11.484], [-0.583, 0.511, 12.919], [-1.049, 3.44, 12.967], [-1.44, 6.408, 13.031], [-7.857, 8.272, 13.09], [-4.606, 5.629, 13.091], [-4.993, 8.823, 13.176], [-6.646, 10.088, 14.716], [-6.201, 7.002, 14.746], [0.231, 5.222, 14.668], [0.621, 2.263, 14.681], [-3.224, 7.542, 14.746], [-2.755, 4.592, 14.684], [1.889, 4.051, 16.48], [-7.915, 8.264, 16.46], [-1.481, 6.39, 16.479], [-1.073, 3.415, 16.475], [-4.926, 8.827, 16.468], [-4.478, 5.771, 16.486], [0.196, 5.195, 18.203], [0.636, 2.217, 18.165], [-3.226, 7.615, 18.14], [-2.792, 4.588, 18.189], [-6.612, 10.06, 18.124], [-6.197, 7.04, 18.11], [1.939, 3.997, 19.855], [-7.871, 8.25, 19.842], [-1.54, 6.407, 19.831], [-1.075, 3.363, 19.838], [-4.923, 8.872, 19.821], [-4.524, 5.846, 19.828], [0.171, 5.136, 21.568], [0.663, 2.202, 21.648], [-3.251, 7.67, 21.581], [-2.821, 4.582, 21.552], [-6.562, 10.062, 21.652], [-6.185, 7.091, 21.625]]}}, {"contact_face": "(001)", "contact_strains_percent": [2.5, -6.4], "area_angstrom2": 46.2, "formula": "B80N80Pd15Ti30", "electron_barrier_eV": 3.19, "hole_barrier_eV": 2.59, "interface_energy_J_per_m2": 2.53, "k_mesh": [6, 4, 1], "largest_force_eV_per_angstrom": 0.19, "relaxation_settled": true, "thickest_mixed_layer_angstrom": 0.0, "contact_atoms": 45, "contact_atoms_over_3.6_angstrom_from_the_semiconductors": 31, "structure_from_the_learned_potential": {"lattice_angstrom": [[2.555, 3.613, 0.0], [-7.665, 7.227, 0.0], [2.294, -3.98, 36.461]], "species": ["Pd", "Pd", "Pd", "Pd", "Pd", "Ti", "Ti", "Ti", "Ti", "Ti", "N", "N", "N", "B", "N", "B", "N", "B", "B", "B", "B", "N", "B", "N", "N", "B", "B", "N", "B", "N", "N", "N", "B", "B", "N", "N", "N", "B", "B", "B", "B", "B", "B", "N", "B", "N", "N", "B", "N", "N", "N", "B", "N", "B", "B", "N", "N", "N", "B", "B", "N", "N", "N", "N", "N", "B", "B", "B", "B", "B", "N", "N", "N", "N", "N", "B", "B", "B", "B", "B", "N", "N", "N", "N", "N", "B", "B", "B", "B", "B", "N", "N", "N", "N", "N", "B", "B", "B", "B", "B", "N", "N", "N", "N", "N", "B", "B", "B", "B", "B", "N", "N", "N", "N", "N", "B", "B", "B", "B", "B", "B", "B", "N", "N", "N", "B", "B", "N", "N", "B", "N", "N", "N", "B", "B", "N", "B", "N", "B", "B", "B", "B", "B", "B", "N", "N", "N", "B", "N", "N", "N", "B", "N", "B", "N", "N", "B", "B", "N", "B", "B", "B", "B", "N", "B", "B", "N", "N", "N", "N", "Ti", "Ti", "Ti", "Ti", "Ti", "Pd", "Pd", "Pd", "Pd", "Pd", "Ti", "Ti", "Ti", "Ti", "Ti", "Ti", "Ti", "Ti", "Ti", "Ti", "Pd", "Pd", "Pd", "Pd", "Pd", "Ti", "Ti", "Ti", "Ti", "Ti", "Ti", "Ti", "Ti", "Ti", "Ti"], "cartesian_positions_angstrom": [[1.161, 3.103, -13.168], [-5.996, 7.37, -13.162], [-2.757, 8.242, -12.987], [-1.749, 2.496, -12.918], [-2.264, 5.319, -12.865], [-4.903, 9.213, -11.494], [0.033, 1.202, -11.354], [-4.132, 6.521, -11.289], [-0.192, 4.239, -11.215], [-3.64, 3.511, -11.2], [-0.025, 2.69, -9.645], [-5.065, 9.96, -9.604], [-2.567, 6.332, -9.563], [1.314, 1.885, -9.57], [-2.595, 2.652, -9.566], [-1.31, 1.815, -9.549], [-5.071, 6.261, -9.502], [-1.316, 5.473, -9.475], [-3.793, 9.084, -9.483], [-3.813, 5.414, -9.455], [0.018, 0.014, -8.325], [-6.376, 8.14, -8.322], [-0.008, 3.585, -8.314], [-1.298, 4.47, -8.306], [1.27, 4.484, -8.3], [-5.102, 7.232, -8.299], [-2.572, 7.232, -8.285], [-3.835, 8.124, -8.283], [-2.564, 3.579, -8.273], [-3.823, 4.472, -8.264], [-0.012, 2.693, -7.045], [-5.107, 9.946, -7.036], [1.282, 1.812, -7.024], [-1.288, 1.789, -7.016], [-5.11, 6.326, -7.011], [-2.561, 2.693, -7.018], [-2.559, 6.317, -7.02], [-1.284, 5.412, -7.002], [-3.834, 9.042, -6.996], [-3.833, 5.416, -6.986], [-0.007, 3.602, -5.751], [-0.001, 0.008, -5.749], [-5.111, 7.231, -5.735], [-6.386, 8.134, -5.751], [-2.56, 3.603, -5.734], [1.267, 4.513, -5.745], [-3.832, 4.512, -5.729], [-2.553, 7.225, -5.735], [-1.287, 4.508, -5.747], [-3.831, 8.127, -5.74], [-0.001, 2.703, -4.477], [-1.279, 1.806, -4.464], [-5.114, 9.936, -4.477], [-3.834, 5.429, -4.461], [1.278, 1.806, -4.47], [-2.556, 2.705, -4.47], [-5.112, 6.327, -4.467], [-2.552, 6.32, -4.469], [-1.276, 5.419, -4.465], [-3.832, 9.04, -4.469], [-3.832, 8.13, -3.194], [-1.278, 4.517, -3.194], [-3.832, 4.517, -3.194], [-6.387, 8.13, -3.194], [1.278, 4.517, -3.194], [-5.11, 7.227, -3.194], [-2.555, 3.613, -3.194], [-2.555, 7.227, -3.194], [-7.665, 7.227, -3.194], [0.0, 3.613, -3.194], [-5.11, 6.323, -1.916], [-2.555, 2.71, -1.916], [-2.555, 6.323, -1.916], [-5.11, 9.936, -1.916], [0.0, 2.71, -1.916], [-3.832, 9.033, -1.916], [-1.278, 5.42, -1.916], [-3.832, 5.42, -1.916], [-6.387, 9.033, -1.916], [-1.278, 1.807, -1.916], [-3.832, 8.13, -0.639], [-1.278, 4.517, -0.639], [-3.832, 4.517, -0.639], [-6.387, 8.13, -0.639], [1.278, 4.517, -0.639], [-5.11, 7.227, -0.639], [-2.555, 3.613, -0.639], [-2.555, 7.227, -0.639], [-7.665, 7.227, -0.639], [0.0, 3.613, -0.639], [-5.11, 6.323, 0.639], [-2.555, 2.71, 0.639], [-2.555, 6.323, 0.639], [-5.11, 9.936, 0.639], [0.0, 2.71, 0.639], [-3.832, 9.033, 0.639], [-1.278, 5.42, 0.639], [-3.832, 5.42, 0.639], [-6.387, 9.033, 0.639], [-1.278, 1.807, 0.639], [-3.832, 8.13, 1.916], [-1.278, 4.517, 1.916], [-3.832, 4.517, 1.916], [-6.387, 8.13, 1.916], [1.278, 4.517, 1.916], [-5.11, 7.227, 1.916], [-2.555, 3.613, 1.916], [-2.555, 7.227, 1.916], [-7.665, 7.227, 1.916], [0.0, 3.613, 1.916], [-5.11, 6.323, 3.194], [-2.555, 2.71, 3.194], [-2.555, 6.323, 3.194], [-5.11, 9.936, 3.194], [0.0, 2.71, 3.194], [-3.832, 9.033, 3.194], [-1.278, 5.42, 3.194], [-3.832, 5.42, 3.194], [-6.387, 9.033, 3.194], [-1.278, 1.807, 3.194], [-2.555, 7.226, 4.463], [-2.561, 3.614, 4.464], [-1.284, 4.511, 4.471], [-3.837, 4.515, 4.472], [-3.828, 8.129, 4.465], [-5.111, 7.241, 4.459], [-0.002, 3.615, 4.468], [-6.393, 8.135, 4.479], [1.274, 4.514, 4.473], [-0.001, 0.004, 4.472], [-2.554, 6.324, 5.739], [-5.109, 6.337, 5.735], [-2.555, 2.701, 5.744], [-1.28, 5.414, 5.734], [-3.834, 5.426, 5.736], [-0.006, 2.706, 5.747], [-3.828, 9.039, 5.733], [-5.107, 9.947, 5.758], [-1.278, 1.796, 5.745], [1.28, 1.814, 5.752], [-2.551, 7.23, 6.99], [-2.558, 3.607, 7.002], [-5.102, 7.239, 7.001], [0.002, 3.606, 7.014], [-1.279, 4.502, 7.016], [-3.825, 8.138, 7.014], [-3.833, 4.514, 7.02], [0.01, 0.011, 7.034], [1.279, 4.512, 7.038], [-6.377, 8.144, 7.043], [-2.543, 6.288, 8.263], [-1.28, 5.398, 8.268], [0.002, 2.699, 8.311], [-3.837, 5.424, 8.293], [-5.098, 6.32, 8.286], [-2.566, 2.672, 8.307], [-3.811, 9.045, 8.298], [-1.275, 1.788, 8.31], [-5.08, 9.951, 8.328], [1.307, 1.834, 8.33], [-2.528, 7.231, 9.456], [-5.063, 7.28, 9.491], [-2.589, 3.679, 9.479], [-3.788, 8.078, 9.499], [-0.029, 3.646, 9.558], [0.044, 0.096, 9.568], [-3.841, 4.536, 9.574], [-1.312, 4.478, 9.563], [-6.329, 8.165, 9.607], [1.259, 4.515, 9.647], [-1.462, 2.448, 11.212], [-2.361, 5.329, 11.196], [-2.867, 8.332, 11.29], [1.315, 3.026, 11.352], [-6.19, 7.416, 11.496], [-3.539, 3.51, 12.861], [-0.467, 4.307, 12.934], [-4.039, 6.435, 12.978], [-4.722, 9.177, 13.167], [-0.112, 1.309, 13.181], [-5.904, 7.397, 14.768], [-2.756, 8.173, 14.668], [-2.302, 5.308, 14.659], [-1.866, 2.464, 14.727], [1.187, 3.129, 14.786], [-0.064, 1.32, 16.501], [-4.592, 9.219, 16.503], [-4.06, 6.35, 16.529], [-3.626, 3.508, 16.562], [-0.603, 4.259, 16.554], [-1.815, 2.413, 18.227], [1.238, 3.124, 18.114], [-5.914, 7.45, 18.151], [-2.848, 8.173, 18.31], [-2.344, 5.285, 18.353], [-0.018, 1.323, 19.898], [-4.69, 9.301, 19.892], [-4.18, 6.383, 19.947], [-3.594, 3.445, 19.964], [-0.475, 4.183, 19.944], [-1.733, 2.39, 21.776], [1.284, 3.132, 21.798], [-5.954, 7.511, 21.749], [-2.916, 8.183, 21.679], [-2.339, 5.232, 21.691]]}, "structure_relaxed_in_r2scan": {"lattice_angstrom": [[2.555, 3.613, 0.0], [-7.665, 7.227, 0.0], [2.245, -4.043, 36.333]], "species": ["Pd", "Pd", "Pd", "Pd", "Pd", "Ti", "Ti", "Ti", "Ti", "Ti", "N", "N", "N", "B", "N", "B", "N", "B", "B", "B", "B", "N", "B", "N", "N", "B", "B", "N", "B", "N", "N", "N", "B", "B", "N", "N", "N", "B", "B", "B", "B", "B", "B", "N", "B", "N", "N", "B", "N", "N", "N", "B", "N", "B", "B", "N", "N", "N", "B", "B", "N", "N", "N", "N", "N", "B", "B", "B", "B", "B", "N", "N", "N", "N", "N", "B", "B", "B", "B", "B", "N", "N", "N", "N", "N", "B", "B", "B", "B", "B", "N", "N", "N", "N", "N", "B", "B", "B", "B", "B", "N", "N", "N", "N", "N", "B", "B", "B", "B", "B", "N", "N", "N", "N", "N", "B", "B", "B", "B", "B", "B", "B", "N", "N", "N", "B", "B", "N", "N", "B", "N", "N", "N", "B", "B", "N", "B", "N", "B", "B", "B", "B", "B", "B", "N", "N", "N", "B", "N", "N", "N", "B", "N", "B", "N", "N", "B", "B", "N", "B", "B", "B", "B", "N", "B", "B", "N", "N", "N", "N", "Ti", "Ti", "Ti", "Ti", "Ti", "Pd", "Pd", "Pd", "Pd", "Pd", "Ti", "Ti", "Ti", "Ti", "Ti", "Ti", "Ti", "Ti", "Ti", "Ti", "Pd", "Pd", "Pd", "Pd", "Pd", "Ti", "Ti", "Ti", "Ti", "Ti", "Ti", "Ti", "Ti", "Ti", "Ti"], "cartesian_positions_angstrom": [[1.354, 3.361, -13.155], [-5.863, 7.562, -13.125], [-2.53, 8.452, -12.979], [-1.58, 2.699, -13.074], [-2.0, 5.624, -12.933], [-4.751, 9.364, -11.476], [0.102, 1.449, -11.364], [-3.919, 6.742, -11.208], [-0.141, 4.469, -11.19], [-3.171, 3.893, -11.225], [-0.011, 2.735, -9.659], [-5.049, 9.99, -9.581], [-2.584, 6.348, -9.515], [1.35, 1.934, -9.569], [-2.623, 2.606, -9.644], [-1.296, 1.866, -9.556], [-5.072, 6.283, -9.527], [-1.395, 5.419, -9.533], [-3.778, 9.061, -9.498], [-3.82, 5.443, -9.464], [0.037, 0.046, -8.336], [-6.36, 8.168, -8.334], [-0.004, 3.62, -8.328], [-1.314, 4.474, -8.296], [1.28, 4.522, -8.321], [-5.098, 7.244, -8.32], [-2.563, 7.233, -8.285], [-3.826, 8.131, -8.281], [-2.576, 3.574, -8.288], [-3.823, 4.476, -8.278], [0.002, 2.709, -7.046], [-5.095, 9.96, -7.033], [1.296, 1.826, -7.041], [-1.276, 1.798, -7.029], [-5.106, 6.33, -7.017], [-2.564, 2.68, -7.025], [-2.558, 6.312, -7.003], [-1.294, 5.398, -7.011], [-3.826, 9.046, -7.015], [-3.833, 5.421, -7.002], [0.002, 3.607, -5.755], [0.009, 0.008, -5.754], [-5.107, 7.23, -5.746], [-6.38, 8.142, -5.754], [-2.559, 3.603, -5.741], [1.279, 4.514, -5.752], [-3.832, 4.51, -5.739], [-2.556, 7.223, -5.739], [-1.281, 4.503, -5.741], [-3.831, 8.132, -5.742], [0.001, 2.708, -4.473], [-1.276, 1.802, -4.474], [-5.104, 9.941, -4.471], [-3.833, 5.419, -4.466], [1.283, 1.811, -4.474], [-2.555, 2.703, -4.469], [-5.109, 6.324, -4.466], [-2.556, 6.321, -4.464], [-1.28, 5.416, -4.467], [-3.83, 9.033, -4.47], [-3.832, 8.13, -3.194], [-1.278, 4.517, -3.194], [-3.832, 4.517, -3.194], [-6.387, 8.13, -3.194], [1.278, 4.517, -3.194], [-5.11, 7.227, -3.194], [-2.555, 3.613, -3.194], [-2.555, 7.227, -3.194], [-7.665, 7.227, -3.194], [0.0, 3.613, -3.194], [-5.11, 6.323, -1.916], [-2.555, 2.71, -1.916], [-2.555, 6.323, -1.916], [-5.11, 9.936, -1.916], [0.0, 2.71, -1.916], [-3.832, 9.033, -1.916], [-1.278, 5.42, -1.916], [-3.832, 5.42, -1.916], [-6.387, 9.033, -1.916], [-1.278, 1.807, -1.916], [-3.832, 8.13, -0.639], [-1.278, 4.517, -0.639], [-3.832, 4.517, -0.639], [-6.387, 8.13, -0.639], [1.278, 4.517, -0.639], [-5.11, 7.227, -0.639], [-2.555, 3.613, -0.639], [-2.555, 7.227, -0.639], [-7.665, 7.227, -0.639], [0.0, 3.613, -0.639], [-5.11, 6.323, 0.639], [-2.555, 2.71, 0.639], [-2.555, 6.323, 0.639], [-5.11, 9.936, 0.639], [0.0, 2.71, 0.639], [-3.832, 9.033, 0.639], [-1.278, 5.42, 0.639], [-3.832, 5.42, 0.639], [-6.387, 9.033, 0.639], [-1.278, 1.807, 0.639], [-3.832, 8.13, 1.916], [-1.278, 4.517, 1.916], [-3.832, 4.517, 1.916], [-6.387, 8.13, 1.916], [1.278, 4.517, 1.916], [-5.11, 7.227, 1.916], [-2.555, 3.613, 1.916], [-2.555, 7.227, 1.916], [-7.665, 7.227, 1.916], [0.0, 3.613, 1.916], [-5.11, 6.323, 3.194], [-2.555, 2.71, 3.194], [-2.555, 6.323, 3.194], [-5.11, 9.936, 3.194], [0.0, 2.71, 3.194], [-3.832, 9.033, 3.194], [-1.278, 5.42, 3.194], [-3.832, 5.42, 3.194], [-6.387, 9.033, 3.194], [-1.278, 1.807, 3.194], [-2.558, 7.226, 4.465], [-2.555, 3.611, 4.465], [-1.278, 4.515, 4.474], [-3.834, 4.512, 4.464], [-3.834, 8.13, 4.466], [-5.112, 7.23, 4.466], [0.001, 3.614, 4.47], [-6.385, 8.136, 4.473], [1.28, 4.517, 4.475], [0.004, 0.004, 4.474], [-2.559, 6.319, 5.74], [-5.11, 6.332, 5.74], [-2.559, 2.705, 5.744], [-1.282, 5.416, 5.745], [-3.838, 5.419, 5.735], [0.0, 2.714, 5.75], [-3.829, 9.04, 5.743], [-5.101, 9.95, 5.756], [-1.277, 1.807, 5.753], [1.284, 1.82, 5.753], [-2.558, 7.231, 7.003], [-2.576, 3.596, 7.016], [-5.108, 7.243, 7.015], [0.004, 3.61, 7.026], [-1.288, 4.487, 7.025], [-3.832, 8.139, 7.013], [-3.839, 4.51, 7.001], [0.016, 0.021, 7.042], [1.28, 4.523, 7.044], [-6.376, 8.157, 7.032], [-2.551, 6.283, 8.277], [-1.303, 5.382, 8.286], [0.0, 2.717, 8.315], [-3.846, 5.428, 8.285], [-5.108, 6.327, 8.281], [-2.593, 2.664, 8.295], [-3.822, 9.049, 8.32], [-1.283, 1.813, 8.328], [-5.084, 9.973, 8.333], [1.311, 1.852, 8.336], [-2.545, 7.251, 9.463], [-5.058, 7.256, 9.502], [-2.677, 3.608, 9.534], [-3.797, 8.09, 9.527], [-0.024, 3.671, 9.553], [0.068, 0.126, 9.568], [-3.862, 4.542, 9.517], [-1.35, 4.409, 9.642], [-6.33, 8.184, 9.585], [1.262, 4.54, 9.659], [-1.419, 2.647, 11.188], [-1.903, 5.694, 11.216], [-2.648, 8.547, 11.208], [1.369, 3.239, 11.357], [-6.053, 7.538, 11.479], [-3.302, 3.786, 12.931], [-0.335, 4.463, 13.075], [-3.823, 6.609, 12.966], [-4.618, 9.327, 13.116], [0.048, 1.517, 13.156], [-5.766, 7.588, 14.727], [-2.632, 8.394, 14.632], [-2.152, 5.53, 14.687], [-1.69, 2.642, 14.735], [1.377, 3.306, 14.756], [0.11, 1.499, 16.473], [-4.454, 9.416, 16.469], [-3.945, 6.567, 16.47], [-3.478, 3.717, 16.487], [-0.418, 4.431, 16.486], [-1.674, 2.598, 18.135], [1.387, 3.312, 18.108], [-5.773, 7.638, 18.148], [-2.702, 8.359, 18.223], [-2.186, 5.476, 18.21], [0.096, 1.529, 19.846], [-4.523, 9.474, 19.835], [-3.999, 6.548, 19.848], [-3.445, 3.624, 19.866], [-0.369, 4.386, 19.867], [-1.628, 2.593, 21.698], [1.413, 3.338, 21.646], [-5.794, 7.678, 21.595], [-2.735, 8.349, 21.569], [-2.213, 5.406, 21.601]]}}, {"contact_face": "(001)", "contact_strains_percent": [0.9, -4.9], "area_angstrom2": 55.4, "formula": "B93N96Pd18Ti36", "electron_barrier_eV": 3.27, "hole_barrier_eV": 2.52, "interface_energy_J_per_m2": 2.18, "rough_electron_barriers_at_the_semiconductors_upper_and_lower_faces_from_the_field_in_its_middle_eV": [3.16, 3.37], "k_mesh": [4, 4, 1], "largest_force_eV_per_angstrom": 0.335, "relaxation_settled": true, "thickest_mixed_layer_angstrom": 0.0, "contact_atoms": 54, "contact_atoms_over_3.6_angstrom_from_the_semiconductors": 33, "structure_from_the_learned_potential": {"lattice_angstrom": [[5.11, 3.613, 0.0], [-5.11, 7.227, 0.0], [-1.695, 3.286, 36.231]], "species": ["Pd", "Pd", "Pd", "Pd", "Pd", "Pd", "Ti", "Ti", "Ti", "Ti", "Ti", "Ti", "N", "N", "N", "N", "N", "B", "N", "B", "B", "B", "B", "B", "N", "B", "B", "N", "N", "N", "N", "N", "B", "B", "B", "B", "N", "N", "N", "N", "B", "N", "B", "N", "B", "B", "B", "B", "B", "N", "B", "B", "N", "N", "B", "N", "N", "N", "N", "B", "B", "B", "N", "B", "N", "B", "N", "N", "N", "B", "N", "N", "N", "N", "N", "N", "B", "B", "B", "B", "B", "B", "N", "N", "N", "N", "N", "N", "B", "B", "B", "B", "B", "B", "N", "N", "N", "N", "N", "N", "B", "B", "B", "B", "B", "B", "N", "N", "N", "N", "N", "N", "B", "B", "B", "B", "B", "B", "N", "N", "N", "N", "N", "N", "B", "B", "B", "B", "B", "B", "N", "N", "N", "N", "N", "N", "B", "B", "B", "B", "B", "B", "N", "N", "B", "N", "N", "B", "N", "N", "B", "B", "B", "B", "N", "N", "B", "N", "N", "N", "N", "B", "B", "B", "B", "B", "B", "B", "N", "B", "N", "N", "B", "B", "N", "N", "N", "B", "B", "B", "N", "N", "B", "N", "N", "N", "B", "N", "B", "B", "B", "B", "N", "B", "B", "N", "B", "N", "N", "N", "N", "Ti", "Ti", "Ti", "Ti", "Ti", "Ti", "Pd", "Pd", "Pd", "Pd", "Pd", "Pd", "Ti", "Ti", "Ti", "Ti", "Ti", "Ti", "Ti", "Ti", "Ti", "Ti", "Ti", "Ti", "Pd", "Pd", "Pd", "Pd", "Pd", "Pd", "Ti", "Ti", "Ti", "Ti", "Ti", "Ti", "Ti", "Ti", "Ti", "Ti", "Ti", "Ti"], "cartesian_positions_angstrom": [[2.022, 3.866, -13.08], [0.432, 6.327, -13.055], [-1.302, 8.761, -13.041], [-0.314, 2.128, -12.815], [-3.823, 6.997, -12.677], [-2.146, 4.614, -12.599], [2.533, 5.902, -11.418], [-1.366, 6.862, -11.23], [3.828, 3.428, -11.201], [0.154, 4.29, -11.188], [1.186, 8.794, -10.342], [1.252, 1.544, -10.272], [-0.073, 2.831, -9.635], [2.648, 2.747, -9.625], [-0.064, 10.049, -9.607], [-2.473, 6.386, -9.6], [-0.008, 6.296, -9.581], [-1.265, 1.869, -9.542], [2.542, 6.332, -9.519], [1.284, 5.474, -9.508], [-1.238, 9.082, -9.489], [-1.27, 5.507, -9.424], [2.569, 3.625, -8.318], [0.004, 3.623, -8.309], [-3.831, 8.096, -8.291], [-2.565, 7.228, -8.293], [0.008, 0.023, -8.295], [1.267, 8.086, -8.306], [-1.259, 8.124, -8.289], [3.84, 4.548, -8.284], [1.284, 4.509, -8.297], [-1.289, 4.519, -8.277], [2.54, 7.245, -8.267], [0.014, 7.228, -8.25], [1.286, 1.804, -7.052], [1.277, 9.024, -7.051], [2.559, 2.711, -7.036], [0.01, 2.716, -7.036], [-0.004, 9.937, -7.029], [-2.547, 6.316, -7.022], [1.285, 5.418, -6.998], [2.561, 6.328, -7.004], [-1.27, 1.821, -7.005], [-0.007, 6.31, -7.004], [-1.275, 9.041, -7.007], [-1.279, 5.42, -6.985], [0.004, 0.003, -5.746], [2.555, 3.612, -5.747], [0.013, 3.61, -5.743], [1.28, 0.908, -5.755], [-2.558, 7.223, -5.742], [-2.551, 3.614, -5.728], [3.832, 4.516, -5.747], [1.278, 8.126, -5.748], [0.009, 7.222, -5.732], [-1.273, 8.126, -5.741], [1.282, 4.515, -5.738], [-1.27, 4.51, -5.736], [2.561, 2.711, -4.474], [1.284, 1.808, -4.472], [-3.824, 5.419, -4.472], [-1.272, 9.037, -4.46], [0.002, 2.708, -4.472], [-1.277, 1.807, -4.466], [0.009, 9.938, -4.475], [-1.277, 5.423, -4.461], [2.552, 6.322, -4.465], [-2.554, 6.326, -4.469], [0.002, 6.324, -4.468], [1.279, 5.421, -4.463], [1.278, 8.13, -3.194], [1.278, 0.903, -3.194], [3.832, 4.517, -3.194], [-1.278, 4.517, -3.194], [-1.278, 8.13, -3.194], [1.278, 4.517, -3.194], [-2.555, 7.227, -3.194], [2.555, 3.613, -3.194], [0.0, 3.613, -3.194], [0.0, 7.227, -3.194], [-5.11, 7.227, -3.194], [-2.555, 3.613, -3.194], [-2.555, 6.323, -1.916], [2.555, 2.71, -1.916], [0.0, 2.71, -1.916], [0.0, 6.323, -1.916], [0.0, 9.936, -1.916], [2.555, 6.323, -1.916], [-1.278, 9.033, -1.916], [-1.278, 1.807, -1.916], [1.278, 5.42, -1.916], [-3.832, 5.42, -1.916], [1.278, 1.807, -1.916], [-1.278, 5.42, -1.916], [-1.278, 8.13, -0.639], [3.832, 4.517, -0.639], [1.278, 4.517, -0.639], [1.278, 8.13, -0.639], [1.278, 0.903, -0.639], [-1.278, 4.517, -0.639], [-5.11, 7.227, -0.639], [0.0, 3.613, -0.639], [-2.555, 3.613, -0.639], [-2.555, 7.227, -0.639], [2.555, 3.613, -0.639], [0.0, 7.227, -0.639], [0.0, 9.936, 0.639], [0.0, 2.71, 0.639], [2.555, 6.323, 0.639], [-2.555, 6.323, 0.639], [2.555, 2.71, 0.639], [0.0, 6.323, 0.639], [1.278, 1.807, 0.639], [1.278, 5.42, 0.639], [-1.278, 5.42, 0.639], [-1.278, 9.033, 0.639], [-1.278, 1.807, 0.639], [-3.832, 5.42, 0.639], [1.278, 0.903, 1.916], [1.278, 4.517, 1.916], [-1.278, 4.517, 1.916], [-1.278, 8.13, 1.916], [3.832, 4.517, 1.916], [1.278, 8.13, 1.916], [2.555, 3.613, 1.916], [-2.555, 3.613, 1.916], [0.0, 7.227, 1.916], [-5.11, 7.227, 1.916], [0.0, 3.613, 1.916], [-2.555, 7.227, 1.916], [2.555, 2.71, 3.194], [2.555, 6.323, 3.194], [0.0, 6.323, 3.194], [0.0, 9.936, 3.194], [0.0, 2.71, 3.194], [-2.555, 6.323, 3.194], [-1.278, 1.807, 3.194], [-1.278, 5.42, 3.194], [-3.832, 5.42, 3.194], [1.278, 1.807, 3.194], [1.278, 5.42, 3.194], [-1.278, 9.033, 3.194], [3.829, 4.512, 4.462], [1.28, 4.514, 4.469], [0.002, 3.614, 4.463], [1.277, 0.894, 4.467], [-1.28, 8.125, 4.472], [2.557, 3.61, 4.466], [1.28, 8.127, 4.478], [-1.275, 4.515, 4.475], [-2.554, 7.222, 4.462], [-0.002, -0.003, 4.464], [0.002, 7.225, 4.47], [-2.551, 3.611, 4.475], [0.0, 2.701, 5.735], [2.546, 2.702, 5.74], [-1.282, 1.804, 5.728], [2.554, 6.323, 5.752], [-0.002, 9.936, 5.743], [0.002, 6.318, 5.749], [-2.553, 6.32, 5.74], [1.277, 1.795, 5.736], [1.282, 5.419, 5.74], [-1.279, 9.033, 5.74], [-3.833, 5.422, 5.749], [-1.277, 5.417, 5.75], [-0.001, 3.609, 6.994], [-0.003, 0.003, 6.998], [3.834, 4.508, 6.992], [2.558, 3.61, 6.999], [1.272, 4.502, 7.016], [1.28, 0.896, 7.021], [-2.55, 7.22, 7.006], [0.002, 7.232, 7.015], [-1.279, 8.131, 7.023], [1.276, 8.124, 7.032], [-1.274, 4.508, 7.031], [2.554, 7.222, 7.052], [1.29, 5.426, 8.263], [-1.295, 1.817, 8.249], [0.004, 2.682, 8.281], [-0.0, 9.944, 8.28], [1.287, 1.803, 8.282], [2.568, 2.694, 8.292], [2.55, 6.279, 8.29], [-2.566, 6.304, 8.289], [-1.266, 9.038, 8.308], [0.012, 6.314, 8.293], [-3.835, 5.417, 8.309], [-1.278, 5.419, 8.316], [0.022, 3.681, 9.424], [0.008, 0.078, 9.491], [3.832, 4.526, 9.488], [-2.582, 7.267, 9.495], [2.582, 3.667, 9.516], [-1.294, 8.082, 9.55], [-0.005, 7.251, 9.554], [1.278, 0.924, 9.587], [1.279, 4.471, 9.594], [-1.172, 4.544, 9.599], [1.186, 8.232, 9.644], [2.504, 6.98, 10.314], [-3.931, 6.089, 11.146], [1.501, 2.543, 11.229], [-0.056, 5.148, 11.232], [3.952, 4.142, 11.401], [-1.445, 7.554, 11.438], [-0.716, 2.89, 12.59], [0.607, 7.268, 12.999], [-2.194, 5.308, 12.919], [2.059, 4.862, 12.998], [-3.864, 7.826, 13.083], [-1.274, 9.551, 13.152], [2.611, 6.898, 14.728], [4.238, 4.548, 14.698], [0.875, 9.298, 14.72], [-0.065, 5.052, 14.591], [1.604, 2.723, 14.575], [-1.696, 7.415, 14.632], [0.398, 7.158, 16.451], [2.068, 4.769, 16.428], [-1.332, 9.585, 16.388], [-2.1, 5.401, 16.525], [-0.402, 3.013, 16.555], [-3.819, 7.832, 16.454], [-1.659, 7.557, 18.216], [0.062, 5.132, 18.275], [1.77, 2.726, 18.23], [0.784, 9.283, 18.084], [2.492, 6.855, 18.123], [4.194, 4.439, 18.059], [0.444, 7.226, 19.912], [2.186, 4.807, 19.921], [-1.244, 9.655, 19.919], [-2.157, 5.382, 19.791], [-0.447, 2.95, 19.81], [-3.875, 7.8, 19.775], [-1.79, 7.488, 21.626], [-0.023, 5.032, 21.61], [1.65, 2.654, 21.641], [0.924, 9.355, 21.667], [2.609, 6.95, 21.689], [4.338, 4.564, 21.762]]}, "structure_relaxed_in_r2scan": {"lattice_angstrom": [[5.11, 3.613, 0.0], [-5.11, 7.227, 0.0], [-1.74, 3.267, 36.282]], "species": ["Pd", "Pd", "Pd", "Pd", "Pd", "Pd", "Ti", "Ti", "Ti", "Ti", "Ti", "Ti", "N", "N", "N", "N", "N", "B", "N", "B", "B", "B", "B", "B", "N", "B", "B", "N", "N", "N", "N", "N", "B", "B", "B", "B", "N", "N", "N", "N", "B", "N", "B", "N", "B", "B", "B", "B", "B", "N", "B", "B", "N", "N", "B", "N", "N", "N", "N", "B", "B", "B", "N", "B", "N", "B", "N", "N", "N", "B", "N", "N", "N", "N", "N", "N", "B", "B", "B", "B", "B", "B", "N", "N", "N", "N", "N", "N", "B", "B", "B", "B", "B", "B", "N", "N", "N", "N", "N", "N", "B", "B", "B", "B", "B", "B", "N", "N", "N", "N", "N", "N", "B", "B", "B", "B", "B", "B", "N", "N", "N", "N", "N", "N", "B", "B", "B", "B", "B", "B", "N", "N", "N", "N", "N", "N", "B", "B", "B", "B", "B", "B", "N", "N", "B", "N", "N", "B", "N", "N", "B", "B", "B", "B", "N", "N", "B", "N", "N", "N", "N", "B", "B", "B", "B", "B", "B", "B", "N", "B", "N", "N", "B", "B", "N", "N", "N", "B", "B", "B", "N", "N", "B", "N", "N", "N", "B", "N", "B", "B", "B", "B", "N", "B", "B", "N", "B", "N", "N", "N", "N", "Ti", "Ti", "Ti", "Ti", "Ti", "Ti", "Pd", "Pd", "Pd", "Pd", "Pd", "Pd", "Ti", "Ti", "Ti", "Ti", "Ti", "Ti", "Ti", "Ti", "Ti", "Ti", "Ti", "Ti", "Pd", "Pd", "Pd", "Pd", "Pd", "Pd", "Ti", "Ti", "Ti", "Ti", "Ti", "Ti", "Ti", "Ti", "Ti", "Ti", "Ti", "Ti"], "cartesian_positions_angstrom": [[2.114, 3.901, -13.073], [0.462, 6.337, -13.032], [-1.256, 8.778, -13.057], [-0.28, 2.155, -12.893], [-3.746, 7.051, -12.755], [-2.064, 4.676, -12.55], [2.607, 5.963, -11.442], [-1.347, 6.973, -11.225], [3.831, 3.412, -11.184], [0.185, 4.266, -11.132], [1.226, 8.814, -10.324], [1.283, 1.501, -10.26], [-0.09, 2.846, -9.653], [2.652, 2.739, -9.622], [-0.045, 10.069, -9.609], [-2.473, 6.415, -9.59], [-0.017, 6.251, -9.608], [-1.263, 1.871, -9.553], [2.518, 6.347, -9.537], [1.296, 5.475, -9.512], [-1.235, 9.031, -9.524], [-1.294, 5.528, -9.386], [2.571, 3.616, -8.337], [0.011, 3.623, -8.327], [-3.836, 8.105, -8.282], [-2.572, 7.247, -8.286], [0.005, 0.023, -8.294], [1.261, 8.085, -8.306], [-1.26, 8.123, -8.275], [3.835, 4.548, -8.297], [1.289, 4.51, -8.311], [-1.303, 4.513, -8.28], [2.529, 7.245, -8.282], [0.002, 7.236, -8.258], [1.283, 1.814, -7.053], [1.27, 9.023, -7.051], [2.564, 2.71, -7.042], [0.004, 2.72, -7.04], [-0.001, 9.929, -7.023], [-2.559, 6.318, -7.022], [1.285, 5.418, -7.013], [2.553, 6.33, -7.01], [-1.279, 1.822, -7.023], [-0.008, 6.307, -7.015], [-1.272, 9.037, -7.011], [-1.291, 5.427, -6.993], [0.003, -0.001, -5.752], [2.558, 3.616, -5.758], [0.001, 3.617, -5.752], [1.276, 0.907, -5.751], [-2.563, 7.226, -5.745], [-2.557, 3.611, -5.737], [3.839, 4.521, -5.751], [1.275, 8.12, -5.748], [0.004, 7.219, -5.738], [-1.273, 8.119, -5.743], [1.279, 4.519, -5.745], [-1.282, 4.518, -5.742], [2.561, 2.71, -4.476], [1.278, 1.808, -4.476], [-3.836, 5.416, -4.476], [-1.276, 9.029, -4.471], [-0.001, 2.711, -4.476], [-1.278, 1.806, -4.471], [0.0, 9.936, -4.471], [-1.281, 5.421, -4.463], [2.554, 6.324, -4.465], [-2.56, 6.322, -4.468], [-0.004, 6.322, -4.465], [1.278, 5.423, -4.465], [1.278, 8.13, -3.194], [1.278, 0.903, -3.194], [3.832, 4.517, -3.194], [-1.278, 4.517, -3.194], [-1.278, 8.13, -3.194], [1.278, 4.517, -3.194], [-2.555, 7.227, -3.194], [2.555, 3.613, -3.194], [0.0, 3.613, -3.194], [0.0, 7.227, -3.194], [-5.11, 7.227, -3.194], [-2.555, 3.613, -3.194], [-2.555, 6.323, -1.916], [2.555, 2.71, -1.916], [0.0, 2.71, -1.916], [0.0, 6.323, -1.916], [0.0, 9.936, -1.916], [2.555, 6.323, -1.916], [-1.278, 9.033, -1.916], [-1.278, 1.807, -1.916], [1.278, 5.42, -1.916], [-3.832, 5.42, -1.916], [1.278, 1.807, -1.916], [-1.278, 5.42, -1.916], [-1.278, 8.13, -0.639], [3.832, 4.517, -0.639], [1.278, 4.517, -0.639], [1.278, 8.13, -0.639], [1.278, 0.903, -0.639], [-1.278, 4.517, -0.639], [-5.11, 7.227, -0.639], [0.0, 3.613, -0.639], [-2.555, 3.613, -0.639], [-2.555, 7.227, -0.639], [2.555, 3.613, -0.639], [0.0, 7.227, -0.639], [0.0, 9.936, 0.639], [0.0, 2.71, 0.639], [2.555, 6.323, 0.639], [-2.555, 6.323, 0.639], [2.555, 2.71, 0.639], [0.0, 6.323, 0.639], [1.278, 1.807, 0.639], [1.278, 5.42, 0.639], [-1.278, 5.42, 0.639], [-1.278, 9.033, 0.639], [-1.278, 1.807, 0.639], [-3.832, 5.42, 0.639], [1.278, 0.903, 1.916], [1.278, 4.517, 1.916], [-1.278, 4.517, 1.916], [-1.278, 8.13, 1.916], [3.832, 4.517, 1.916], [1.278, 8.13, 1.916], [2.555, 3.613, 1.916], [-2.555, 3.613, 1.916], [0.0, 7.227, 1.916], [-5.11, 7.227, 1.916], [0.0, 3.613, 1.916], [-2.555, 7.227, 1.916], [2.555, 2.71, 3.194], [2.555, 6.323, 3.194], [0.0, 6.323, 3.194], [0.0, 9.936, 3.194], [0.0, 2.71, 3.194], [-2.555, 6.323, 3.194], [-1.278, 1.807, 3.194], [-1.278, 5.42, 3.194], [-3.832, 5.42, 3.194], [1.278, 1.807, 3.194], [1.278, 5.42, 3.194], [-1.278, 9.033, 3.194], [3.827, 4.512, 4.466], [1.277, 4.517, 4.468], [-0.001, 3.615, 4.463], [1.278, 0.899, 4.469], [-1.277, 8.127, 4.474], [2.551, 3.61, 4.468], [1.272, 8.125, 4.474], [-1.279, 4.515, 4.476], [-2.554, 7.225, 4.467], [-0.002, -0.0, 4.465], [-0.004, 7.221, 4.473], [-2.559, 3.612, 4.477], [0.001, 2.707, 5.737], [2.553, 2.7, 5.745], [-1.283, 1.809, 5.733], [2.55, 6.322, 5.755], [0.0, 9.938, 5.746], [-0.001, 6.313, 5.751], [-2.554, 6.323, 5.748], [1.277, 1.798, 5.742], [1.28, 5.417, 5.743], [-1.274, 9.03, 5.748], [-3.833, 5.416, 5.752], [-1.284, 5.414, 5.757], [-0.008, 3.618, 6.995], [-0.009, 0.003, 7.011], [3.827, 4.516, 7.0], [2.556, 3.609, 7.007], [1.27, 4.505, 7.019], [1.274, 0.905, 7.029], [-2.55, 7.231, 7.018], [0.004, 7.226, 7.026], [-1.27, 8.133, 7.03], [1.274, 8.126, 7.037], [-1.28, 4.514, 7.042], [2.546, 7.226, 7.059], [1.276, 5.432, 8.274], [-1.3, 1.829, 8.271], [-0.004, 2.691, 8.281], [-0.011, 9.954, 8.3], [1.285, 1.817, 8.295], [2.564, 2.704, 8.306], [2.54, 6.28, 8.298], [-2.556, 6.319, 8.308], [-1.274, 9.041, 8.326], [0.019, 6.327, 8.306], [-3.83, 5.433, 8.317], [-1.27, 5.434, 8.332], [0.006, 3.703, 9.396], [-0.008, 0.087, 9.503], [3.814, 4.551, 9.519], [-2.569, 7.289, 9.509], [2.59, 3.674, 9.524], [-1.293, 8.102, 9.562], [0.025, 7.26, 9.583], [1.271, 0.937, 9.596], [1.278, 4.439, 9.606], [-1.166, 4.561, 9.6], [1.191, 8.256, 9.635], [2.528, 6.97, 10.316], [-3.877, 6.068, 11.102], [1.491, 2.563, 11.193], [-0.05, 5.198, 11.242], [3.985, 4.152, 11.426], [-1.402, 7.586, 11.447], [-0.716, 2.905, 12.632], [0.617, 7.282, 13.047], [-2.137, 5.356, 12.997], [2.058, 4.826, 13.023], [-3.834, 7.823, 13.078], [-1.238, 9.593, 13.197], [2.627, 6.902, 14.743], [4.248, 4.551, 14.74], [0.903, 9.318, 14.764], [-0.019, 5.056, 14.656], [1.63, 2.7, 14.637], [-1.678, 7.457, 14.705], [0.443, 7.177, 16.457], [2.104, 4.781, 16.443], [-1.302, 9.609, 16.413], [-2.088, 5.399, 16.521], [-0.399, 3.004, 16.551], [-3.816, 7.829, 16.462], [-1.649, 7.548, 18.201], [0.06, 5.131, 18.26], [1.77, 2.724, 18.231], [0.815, 9.29, 18.146], [2.525, 6.874, 18.208], [4.215, 4.455, 18.12], [0.448, 7.23, 19.96], [2.183, 4.796, 19.971], [-1.244, 9.654, 19.967], [-2.127, 5.399, 19.856], [-0.42, 2.965, 19.883], [-3.85, 7.815, 19.834], [-1.765, 7.503, 21.639], [-0.013, 5.054, 21.642], [1.672, 2.647, 21.674], [0.92, 9.375, 21.679], [2.619, 6.953, 21.689], [4.353, 4.549, 21.801]]}}], "notes_on_the_results": {"notes": ["the search could add or remove atoms at the chemical potentials given, as if from a reservoir, and the interface energy includes what that gained; had the two crystals been their only source, with pure elements left over, the same cells would give 2.60 J/m², or less if those elements reacted in turn"]}, "run_times": ["structure search with the learned potential PET-MAD, 3 runs (205 to 246 atoms): 929 to 1,383 s each on 16 vCPUs (AMD EPYC, Intel Xeon).", "r²SCAN relaxation in our DFT code, 3 runs (205 to 246 atoms): 289 to 1,324 s each on 16 vCPUs (AMD EPYC, Intel Xeon).", "r²SCAN single point in our DFT code (246 atoms): 2,755 s on 16 vCPUs (Intel Xeon).", "r²SCAN single point in our DFT code, 2 runs (205 to 243 atoms): 225 to 244 s each on 16 vCPUs (AMD EPYC, Intel Xeon)."]}